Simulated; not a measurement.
{"formula": "YMg14Co", "space_group": "Pm", "property": "altermagnetism and spin splitting", "method": {"name": "r²SCAN", "program": "dft", "known_error": "Its classing of a given order agreed with a second analysis for all 137 antiferromagnets in our tests, so it is as sure as the calculated order and structure."}, "notes": ["The remaining notes are on the crystal's structure and ground state.", "r²SCAN puts the magnetic metals Cr, Fe and Co too low in energy beside many of their compounds, so one that has been made can seem unstable, most of all where that element is among its competing phases.", "r²SCAN can give a metal moments that are too large, or that the real one lacks, and can choose the wrong order."], "structure": {"cell": {"a": 6.169, "b": 10.145, "c": 6.287, "beta": 114.46}, "sites": [["Y", "1a", 0, 0, 0], ["Mg", "1a", 0.066, 0, 0.5238], ["Mg", "1a", 0.5356, 0, 0.4709], ["Mg", "1b", 0.0648, 0.5, 0.4737], ["Mg", "1b", 0.0667, 0.5, 0.9674], ["Mg", "1b", 0.5598, 0.5, 0.9526], ["Mg", "1b", 0.561, 0.5, 0.4409], ["Mg", "2c", 0.2489, 0.2558, 0.2891], ["Mg", "2c", 0.2593, 0.2385, 0.8013], ["Mg", "2c", 0.7367, 0.2252, 0.2489], ["Mg", "2c", 0.7375, 0.2599, 0.7526], ["Co", "1a", 0.4924, 0, 0.9865]], "relaxed_in": "r²SCAN", "starting_structure": "a calculated one from the Alexandria database"}, "values": {"is_altermagnet": false, "largest_spin_moment_within_a_sphere_μB": 1.87}, "ground_state": {"method": "r²SCAN", "program": "dft", "energy_above_hull_meV_per_atom": 79, "magnetic_order": "antiferromagnetic"}, "notes_on_the_results": {"notes": ["In the calculated order, spins are opposed in all of the Co–Co pairs at 6.17 Å and in all at 6.29 Å. The real crystal's pattern can be another.", "It isn't an altermagnet, since a translation takes one spin's atoms to the other's, which makes the two spins' bands the same at every k-point. None of the orders that were searched is one.", "The remaining notes are on the crystal's structure and ground state.", "The crystal's relaxation began in space group Amm2 with 16 atoms in the primitive cell, and didn't keep that symmetry."]}}